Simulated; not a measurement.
{"what": "The passage of one Ta atom through monolayer InSe with no defect.", "series": ["Metals through monolayer InSe with no defect (the metal changes)", "Ta through openings in monolayer InSe (the opening changes)", "Ta through sheets with no defect (the sheet changes)"], "method": "Plane-wave PAW DFT in our DFT code, with a smooth cutoff about 450 eV, Gaussian smearing of 0.01 eV, a dipole correction and a search for lower electronic states at each minimum and top. Structures, and every value that names no other method, are from r²SCAN+rVV10 on Γ alone, at its own lattice constant. The values of HSE06+rVV10, rev-vdW-DF2, RPBE are single points at those structures, and not their own minima or saddles. HSE06's rVV10 has our DFT code's own fitted damping. RPBE has no dispersion. Each value under energies includes the change that r²SCAN+rVV10 gave on a Γ-centred 3×3 k-mesh. The periodic cell is neutral, with one guest, and the sheet free-standing, with no substrate, metal film or field. Energies are static, with no zero-point or thermal terms, and with collinear spin and no spin–orbit coupling.", "search": "The learned potential PET-MAD-S 1.6 proposed the structures: it dropped the atom on up to ten spots of each face (or of one, where they're alike) and put it at 16 random places in the sheet, all within 2.9 Å of the cell's middle, and relaxed 5 ways through, of which 3 had their minima relaxed in DFT. The minima and tops given here were then relaxed in r²SCAN+rVV10, with every atom free and the cell fixed, the tops by a climbing elastic band. The atom was also dropped on any of the usual sites that those lacked, and straight over the potential's best landing, in r²SCAN+rVV10 itself. The path is the lowest over all those hops, which may be joined through copies by symmetry. Hops that looked far lower than the highest weren't climbed. No path was tried on which the atom stays behind in place of one of the sheet's, so a lower route may exist. The landings and the path were chosen on the coarser k-mesh. In choosing the deepest minimum, one more within 0.15 eV of the lowest was also compared on the finer one.", "lab_check": "The barriers are unchecked, as we found no measured one for a metal's passage through a known opening. Against related measurements, mostly on supported sheets or bulk crystals, r²SCAN+rVV10 missed two of our marks. Taking a top under the free atom's energy plus 0.3 eV as passable, it gave 4 of 5 reported outcomes (3 of them inferred with DFT's help), but not the only one that was blocked, Au at bilayer silica. For K on graphene it gave a binding 46% (0.46 eV) stronger, and a height just over 7% lower, than those on graphite, against marks of 25% and 7%. It met our marks on 6 bond lengths in graphene's holes (1.2% off on average; 4 are EXAFS fits of N-doped carbon powders) and on adatoms' sites and magnetism (5 of 6 right, but not Co's site).", "known_errors": "The search can miss a lower path or minimum. A second one, with other random starts and twice the effort, moved 5 of 58 random cases' barriers by over 0.1 eV: one down by 0.4 eV (53%), and four up by 8 to 14%. Another learned potential led DFT to a barrier over 0.1 eV lower in 2 of 27 (by 4 to 5%), and to such a deeper minimum in 1 of 28 (by 7% of its binding). Cells about twice as large moved 10 barriers by 0.05 eV on average (1.5% of their mean, but 45% of the smallest), and their binding energies by up to 7%, though the cases that depend most on the k-mesh weren't among them. In 4 cases VASP, on the same structures, differed by up to 0.02 eV in the barrier (at most 8%) and up to 0.13 eV in the binding energy (29% of that one).", "definitions": "A minimum counts if the guest has pulled none of the sheet's atoms from its place, or else only where no other was found. A landing is the lowest such one that an atom dropped from that side relaxed into, which can lie within the sheet, or at which the proposed paths stopped at over 3.2 Å from the middle on that side, if the way from there has the same top. A barrier is the path's top over that landing, so it leaves out the energy to get away again afterwards. The binding energy is the free atom's and the empty sheet's, less that of the deepest minimum that counts, which needn't lie on the path. A height is over the sheet's middle plane, as that lies about the atom. The solid metal is bcc Ta. An atom is out of its place if it has lost over half of its bonds or, except at a landing, if the guest has taken its site. Such exchanges weren't searched for, and can lie much deeper.", "doubts": ["Some of these results are doubtful; see the notes after them."], "empty_sheet": {"cell": "In32Se32", "unstrained_lattice_constant_A": 4.007, "faces_are_alike": true, "widest_straight_channel_radius_to_the_nuclei_A": 2.31, "cell_moment_muB": {"r²SCAN+rVV10": 0.0, "HSE06+rVV10": 0.0, "rev-vdW-DF2": 0.0, "RPBE": 0.0}, "highest_filled_and_lowest_empty_level_from_the_upper_vacuum_eV": {"r²SCAN+rVV10": [-6.32, -4.19], "HSE06+rVV10": [-6.59, -4.11]}}, "free_atom_moment_muB": {"r²SCAN+rVV10": 3.0, "HSE06+rVV10": 3.0, "rev-vdW-DF2": 3.0, "RPBE": 3.0}, "energies": {"barrier_from_above_eV": {"r²SCAN+rVV10": 1.1, "HSE06+rVV10": 0.92, "rev-vdW-DF2": 1.12, "RPBE": 1.31}, "binding_energy_eV": {"r²SCAN+rVV10": 4.52, "HSE06+rVV10": 4.34, "rev-vdW-DF2": 4.87, "RPBE": 4.3}, "top_over_the_free_atom_eV": {"r²SCAN+rVV10": -3.42, "HSE06+rVV10": -3.42, "rev-vdW-DF2": -3.75, "RPBE": -2.99}, "deepest_minimum_over_the_solid_metal_eV": {"r²SCAN+rVV10": 3.78}, "top_over_the_solid_metal_eV": {"r²SCAN+rVV10": 4.88}}, "agreement": {"barrier_from_above": "The 4 functionals span 0.39 eV (35% of r²SCAN+rVV10's value), and agree on the sign.", "binding_energy": "The 4 functionals span 0.57 eV (13% of r²SCAN+rVV10's value), and agree on the sign.", "top_over_the_free_atom": "The 4 functionals span 0.76 eV (22% of r²SCAN+rVV10's value), and agree on the sign."}, "rates": {"about": "log₁₀ of the passages a second of an atom at the upper landing, by Arrhenius's law with an assumed, and not calculated, attempt frequency of 10¹³ per second. It leaves out getting away on the far side, and the atom's leaving by easier ways.", "at_100_C": {"r²SCAN+rVV10": -1.9, "HSE06+rVV10": 0.6, "rev-vdW-DF2": -2.1, "RPBE": -4.7, "spread_in_decades": 5.3}, "at_400_C": {"r²SCAN+rVV10": 4.8, "HSE06+rVV10": 6.1, "rev-vdW-DF2": 4.6, "RPBE": 3.2, "spread_in_decades": 2.9}}, "landing_from_above": {"height_A": 2.9, "nearest_neighbours_A": {"Se": [2.28, 2.71, 2.71], "In": [2.78, 2.78, 3.06]}, "guest_hirshfeld_moment_muB": 0.56, "guest_bader_charge_e": 1.19, "sheet_bonds_opened": ["In–Se from 2.64 to 4.22 Å", "In–Se from 2.64 to 3.35 Å", "In–Se from 2.64 to 4.23 Å"], "largest_move_of_a_sheet_atom_A": 1.98, "cell_moment_muB": {"r²SCAN+rVV10": 1.0, "HSE06+rVV10": 1.0, "rev-vdW-DF2": 1.0, "RPBE": 1.0}, "highest_filled_and_lowest_empty_level_from_the_upper_vacuum_eV": {"r²SCAN+rVV10": [-5.34, -4.63], "HSE06+rVV10": [-5.63, -4.5]}}, "top_of_the_path": {"height_A": -0.65, "nearest_neighbours_A": {"Se": [2.73, 2.73], "In": [2.76, 2.76, 2.81, 2.88, 2.88, 3.13]}, "guest_hirshfeld_moment_muB": 0.51, "guest_bader_charge_e": 0.91, "sheet_bonds_opened": ["In–In from 2.79 to 3.40 Å", "In–In from 2.79 to 3.41 Å"], "largest_move_of_a_sheet_atom_A": 1.06, "cell_moment_muB": {"r²SCAN+rVV10": 1.0, "HSE06+rVV10": 1.0, "rev-vdW-DF2": 1.0, "RPBE": 1.0}, "highest_filled_and_lowest_empty_level_from_the_upper_vacuum_eV": {"r²SCAN+rVV10": [-5.51, -4.78], "HSE06+rVV10": [-5.73, -4.63]}, "energy_of_bending_the_sheet_alone_eV": 4.33}, "lower_minimum_with_an_atom_of_the_sheet_out_of_its_place": {"under_the_deepest_that_counts_eV": 0.17, "height_A": 2.76, "from_the_axis_A": 3.09, "nearest_neighbours_A": {"Se": [2.38, 2.54, 2.58], "In": [2.75, 3.1, 3.12]}, "sheet_bonds_opened": ["In–Se from 2.64 to 3.85 Å", "In–In from 2.79 to 4.80 Å", "In–Se from 2.64 to 4.20 Å", "In–Se from 2.64 to 4.09 Å", "In–Se from 2.64 to 4.76 Å"], "sheet_bonds_made": ["In–In from 4.01 to 2.81 Å", "In–In from 4.88 to 2.73 Å"]}, "path": {"about": "From above to below, in r²SCAN+rVV10, without the finer mesh. Energies count from the landing from above, and the images' include the smearing's entropy.", "steps": [{"minimum_eV": 0.0, "height_A": 2.9, "nearest_neighbours_A": {"Se": [2.28, 2.71, 2.71], "In": [2.78, 2.78, 3.06]}}, {"hop": "climbed", "top_eV": 0.71, "images_height_A": [2.9, 3.1, 3.55, 3.46, 3.46, 2.97, 3.31, 3.33, 2.78], "images_eV": [0.0, 0.71, 0.45, 0.67, 0.44, -0.09, 0.24, 0.33, -0.17], "images_cell_moment_muB": [1.0, 1.0, 1.0, 1.0, 1.0, 1.0, 1.0, 1.0, 1.0], "its_dips_relaxed": [{"minimum_eV": 0.45, "height_A": 3.52, "nearest_neighbours_A": {"Se": [2.34, 2.57, 2.61], "In": [2.66, 3.06, 3.22]}}, {"minimum_eV": -0.17, "height_A": 2.76, "nearest_neighbours_A": {"Se": [2.38, 2.54, 2.58], "In": [2.75, 3.1, 3.12]}}]}, {"minimum_eV": -0.17, "height_A": 2.78, "nearest_neighbours_A": {"Se": [2.38, 2.54, 2.58], "In": [2.75, 3.1, 3.11]}}, {"hop": "climbed", "top_eV": 1.11, "images_height_A": [2.78, 1.81, 1.75, 1.89, 1.64, 1.59, 1.3, 1.1, 0.89], "images_eV": [-0.17, 0.26, -0.1, 0.11, 0.19, 0.7, 1.11, 0.82, 0.73], "images_cell_moment_muB": [1.0, 1.0, 1.0, 1.0, 1.0, 1.0, 1.0, 1.0, 1.0], "its_dips_relaxed": [{"minimum_eV": -0.13, "height_A": 1.73, "nearest_neighbours_A": {"Se": [2.31, 2.48, 2.48], "In": [2.77, 3.06]}}]}, {"minimum_eV": 0.73, "height_A": 0.89, "nearest_neighbours_A": {"In": [2.73, 2.73, 2.83, 2.91, 2.91, 3.25], "Se": [2.86, 2.86, 2.99]}}, {"hop": "climbed", "top_eV": 1.19, "images_height_A": [0.89, -0.03, 0.21, -0.65, -0.89], "images_eV": [0.73, 0.98, 0.94, 1.19, 0.73], "images_cell_moment_muB": [1.0, 1.0, 1.0, 1.0, 1.0]}, {"minimum_eV": 0.73, "height_A": -0.89, "nearest_neighbours_A": {"In": [2.73, 2.73, 2.83, 2.91, 2.91, 3.25], "Se": [2.86, 2.86, 2.99]}}, {"hop": "climbed", "top_eV": 1.12, "images_height_A": [-0.89, -0.98, -1.43, -1.8, -1.79, -1.65, -1.97, -1.81, -2.78], "images_eV": [0.73, 0.73, 1.12, 0.37, 0.79, 0.2, 0.18, 0.34, -0.17], "images_cell_moment_muB": [1.0, 1.0, 1.0, 1.0, 1.0, 1.0, 1.0, 1.0, 1.0], "its_dips_relaxed": [{"minimum_eV": 0.3, "height_A": -1.83, "nearest_neighbours_A": {"Se": [2.34, 2.65, 2.8], "In": [2.74, 2.79, 3.02, 3.15]}}, {"minimum_eV": 0.1, "height_A": -1.87, "nearest_neighbours_A": {"Se": [2.4, 2.48, 2.5], "In": [2.8, 2.85]}}]}, {"minimum_eV": -0.17, "height_A": -2.78, "nearest_neighbours_A": {"Se": [2.38, 2.54, 2.58], "In": [2.75, 3.1, 3.11]}}, {"hop": "a copy of another by symmetry", "top_eV": 0.71, "images_height_A": [-2.78, -3.33, -3.31, -2.97, -3.46, -3.46, -3.55, -3.1, -2.9], "images_eV": [-0.17, 0.33, 0.24, -0.09, 0.44, 0.67, 0.45, 0.71, 0.0], "images_cell_moment_muB": [1.0, 1.0, 1.0, 1.0, 1.0, 1.0, 1.0, 1.0, 1.0], "its_dips_relaxed": [{"minimum_eV": 0.45, "height_A": -3.52, "nearest_neighbours_A": {"Se": [2.34, 2.57, 2.61], "In": [2.66, 3.06, 3.22]}}, {"minimum_eV": -0.17, "height_A": -2.76, "nearest_neighbours_A": {"Se": [2.38, 2.54, 2.58], "In": [2.75, 3.1, 3.12]}}]}, {"minimum_eV": 0.0, "height_A": -2.9, "nearest_neighbours_A": {"Se": [2.28, 2.71, 2.71], "In": [2.78, 2.78, 3.06]}}]}, "structures": {"about": "Cartesian positions in Å, from r²SCAN+rVV10, of the guest and of 24 of the sheet's atoms about its way.", "cell": [[16.03, 0.0, 0.0], [-8.015, 13.882, 0.0], [0.0, 0.0, 19.0]], "empty": ["In 0.00 2.31 1.39", "In 0.00 2.31 -1.39", "Se 2.00 1.16 2.67", "Se 2.00 1.16 -2.67", "Se 0.00 4.63 2.67", "Se 0.00 4.63 -2.67", "In 2.00 -1.16 1.39", "In 2.00 -1.16 -1.39", "Se 4.01 -2.31 2.67", "Se 4.01 -2.31 -2.67", "In 4.01 2.31 1.39", "In 4.01 2.31 -1.39", "Se -4.01 -2.31 2.67", "Se -4.01 -2.31 -2.67", "In -4.01 2.31 1.39", "In -4.01 2.31 -1.39", "Se -2.00 1.16 2.67", "Se -2.00 1.16 -2.67", "In 0.00 -4.63 1.39", "In 0.00 -4.63 -1.39", "In -2.00 -1.16 1.39", "In -2.00 -1.16 -1.39", "Se 0.00 -2.31 2.67", "Se 0.00 -2.31 -2.67"], "landing_from_above": ["Ta 0.00 -1.02 2.78", "In 0.00 2.31 1.30", "In 0.00 2.28 -1.49", "Se 1.84 0.97 2.67", "Se 2.02 1.20 -2.80", "Se 0.00 4.57 2.65", "Se 0.00 4.62 -2.70", "In 2.20 -1.48 1.14", "In 2.09 -1.17 -1.63", "Se 4.15 -2.33 2.64", "Se 4.09 -2.37 -2.86", "In 4.00 2.23 1.37", "In 3.98 2.31 -1.44", "Se -4.15 -2.33 2.64", "Se -4.09 -2.37 -2.86", "In -4.00 2.23 1.37", "In -3.98 2.31 -1.44", "Se -1.84 0.97 2.67", "Se -2.02 1.20 -2.80", "In 0.00 -3.88 1.68", "In 0.00 -4.46 -1.16", "In -2.20 -1.48 1.14", "In -2.09 -1.17 -1.63", "Se 0.00 -2.32 4.65", "Se 0.00 -2.29 -2.78"], "top_of_the_path": ["Ta 0.00 0.00 -0.57", "In 0.34 2.05 1.42", "In -0.64 2.38 -1.83", "Se 2.20 1.18 3.25", "Se 1.86 1.00 -2.31", "Se 0.04 4.48 2.49", "Se -0.04 4.71 -2.80", "In 1.74 -1.01 1.83", "In 2.40 -1.38 -1.06", "Se 4.02 -2.32 2.62", "Se 4.13 -2.38 -2.59", "In 4.01 2.22 1.68", "In 3.90 2.27 -1.13", "Se -3.86 -2.28 2.49", "Se -4.10 -2.32 -2.80", "In -3.88 2.24 1.06", "In -4.16 2.40 -1.76", "Se -1.97 1.14 2.47", "Se -2.50 1.44 -3.57", "In 0.08 -4.58 1.68", "In -0.01 -4.51 -1.13", "In -1.61 -1.32 1.42", "In -2.38 -0.64 -1.83", "Se 0.08 -2.49 3.25", "Se 0.06 -2.11 -2.31"]}, "notes_on_the_results": {"doubts": ["At the landing from above the guest has pulled one of the sheet's atoms from its place, so the opening has changed."]}, "run_times": ["relaxation with r²SCAN+rVV10 in our DFT code (4 atoms): 9 s on 8 vCPUs (AMD EPYC).", "starting structures, relaxed by the learned potential PET-MAD-S 1.6 (64 atoms): 29 s on 4 vCPUs (AMD EPYC).", "r²SCAN+rVV10 relaxations in our DFT code, with searches for lower electronic states, 28 runs (64 to 65 atoms): 48 to 743 s each on 16 vCPUs (AMD EPYC, Intel Xeon).", "a search for resting places and paths, by the learned potential PET-MAD-S 1.6 (65 atoms): 813 s on 8 vCPUs (AMD EPYC).", "r²SCAN+rVV10 climbing elastic band in our DFT code, with a search for lower electronic states at its top, 14 runs (65 atoms): 822 to 6,233 s each on 16 vCPUs (AMD EPYC, Intel Xeon).", "single points in our DFT code, with searches for lower electronic states, by r²SCAN+rVV10, rev-vdW-DF2, RPBE, 5 runs (1 to 65 atoms): 84 to 660 s each on 16 vCPUs (AMD EPYC, Intel Xeon).", "HSE06+rVV10 single point in our DFT code, started from r²SCAN+rVV10's, with searches for lower electronic states, 2 runs (65 atoms): 748 to 893 s each on 16 vCPUs (Intel Xeon).", "single points in our DFT code, with searches for lower electronic states, by r²SCAN+rVV10 (64 atoms): 131 s on 16 vCPUs (Intel Xeon).", "HSE06+rVV10 single point in our DFT code, started from r²SCAN+rVV10's, with searches for lower electronic states, 2 runs (1 to 64 atoms): 16 to 27 s each on one H200.", "r²SCAN+rVV10 relaxation of the solid metal in our DFT code (1 atoms): 20 s on 8 vCPUs (AMD EPYC)."]}